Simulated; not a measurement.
{"material": "amorphous SiO₂/largely crystalline HfO₂ with an oxide layer of Al, at 3.6×10¹⁴ cations/cm²", "family": "thinner and thicker dipole layers between amorphous silica and largely crystalline hafnia", "design": {"dopant": "Al", "codopant": null, "share": 50, "cations": 4}, "added_cations_1e14_per_cm2": {"Al": 3.63}, "method": "Learned potentials made this structure. NEP89 quenched the two films, and PET-MAD relaxed them, and then, with every mass set to 25 u, melted the middle of the stack at 5000 K, held it at 3200 K for 4.5 ps, cooled it to 1400 K in 9 ps and then to 100 K, and relaxed it. r²SCAN at 500 eV (PAW, Γ point, dipole correction) then relaxed it for up to 12 steps, towards 0.12 eV/Å. Atoms tagged 0 stayed where the potentials put them, and those tagged 2 moved as one body. The undoped stacks' and crystalline oxides' values were calculated beforehand in the DFT code, with the same PAW files. A threshold shift is the vacuum step of a blank, which is the same stack with a layer of HfO₂, less this stack's. The blank's layer has as many cations as this one. What HSE06 adds to the blank is taken from a blank with eight. No cell was tested for whether bonds still join the silica to the hafnia.", "check_against_measurements": "At this dose the method failed its check. With La, Al and Y, mean shifts from the blank were 0.165 V off, where predicting no shift gives 0.166, though the three came out in the measured order. From the stack with no layer, which wasn't the check's zero, they were 0.05 V off. The measured values were interpolated or scaled from other doses, and the other elements and quantities are unchecked at this one. Measured with Al alone, in other stacks: +40 mV for each 10¹⁴/cm² (Suarez-Segovia et al., IEEE Electron Device Letters), and +0.12 V for 0.56 nm of its oxide (Zheng et al., IEEE Transactions on Electron Devices, 2022).", "limits": "There is no silicon channel, gate metal or fixed charge, and the layer was put at the interface by hand. The potentials have no explicit long-range electrostatics. PET-MAD's energies favour large dipoles more than r²SCAN's do, so it probably exaggerates differences between layers. The slab's free faces can set its gap. The melt's height is fixed by an assumed volume for each oxide, which the added thickness mostly repeats.", "note": "This is one small glass. Its step scatters from glass to glass by 0.6 to 1.2 V, depending on the layer, so only the mean of many is a prediction. A state's shares are as the DFT code divides it among the atoms, and another division would give other shares.", "zero_of_the_shifts": "The blank only adds HfO₂ to HfO₂, which should shift nothing, yet its vacuum step lies 0.21 ± 0.05 V from that of the stack with no layer, for an unknown cause. So the zero of these shifts is unsure by about that much, and those from the blank were mostly more negative than the measured ones.", "threshold_shift_of_all_cells_V": {"mean": 0.254, "standard_error": 0.081, "cells": 128, "mean_from_the_stack_with_no_layer": 0.468}, "r2SCAN": {"vacuum_step_hafnia_less_silica_eV": -1.608, "slab_gap_eV": 4.022, "highest_filled_state_shares": {"Si": 0.0, "O": 0.95, "Hf": 0.05, "Al": 0.0}, "lowest_empty_state_shares": {"Si": 0.0, "O": 0.42, "Hf": 0.57, "Al": 0.01}, "threshold_shift_V": 0.252, "largest_force_left_eV_per_angstrom": 0.105, "dopants": {"Al": {"effective_coordination_number": 3.91, "oxygen_bond_angstrom": 1.753, "share_of_its_oxygens_on_Si": 0.6, "share_of_its_oxygens_on_Hf": 0.53}}, "Si_O_Si_bridges": 41, "oxygens_on_one_Si": 14, "O_O_bonds": 0}, "structure_from_the_learned_potentials": {"cell_angstrom": [10.5, 10.5, 28.0], "elements": "Si Si O O O O Si Si O Si Si Si O O Si O O O O O Si Si Si O Si Si O O Si Si O Si O O O O O Si Si O O O O O O O O O O O Si O Si O O O Si O O O Si O O O O O O O O Si Si O O O O O O O O Hf Hf O Hf Hf O O Hf O O Hf Hf O O O Hf O O O O O O O Hf O O Hf Hf Hf Hf O O Hf Hf O O O Hf Hf O O O O O O Hf O O Hf Hf O O O O Hf O O Hf O O O Hf O Hf O O Al O O Al Al O O Al O", "tags": "0101000101110111110101010110000011101111000110111011010110100001100110101222221122222221122112121212111111122221122122211121221212122111112211111111111111", "positions_angstrom": [[0.085, 1.847, 6.488], [1.089, 8.201, 9.536], [5.733, 1.923, 9.151], [2.562, 2.198, 14.55], [9.48, 2.924, 5.857], [9.494, 8.159, 6.428], [8.336, 3.964, 6.484], [2.152, 9.083, 12.334], [6.788, 7.422, 6.198], [3.136, 2.981, 11.632], [6.872, 1.816, 10.285], [3.082, 0.91, 13.687], [6.843, 3.628, 5.909], [3.744, 8.98, 12.027], [4.913, 8.021, 11.483], [3.337, 4.2, 12.659], [8.172, 5.046, 13.084], [9.912, 9.053, 15.106], [8.656, 5.58, 6.38], [4.789, 6.59, 12.264], [0.212, 9.227, 6.779], [0.129, 3.588, 11.541], [4.4, 2.756, 8.756], [9.706, 2.629, 12.5], [8.275, 7.118, 6.86], [8.804, 7.454, 9.902], [1.422, 9.019, 10.882], [4.267, 8.167, 5.417], [3.259, 9.254, 6.167], [3.869, 7.798, 8.535], [1.657, 8.867, 6.056], [5.261, 3.991, 6.17], [9.379, 1.067, 14.689], [8.307, 6.281, 10.886], [1.684, 7.984, 13.39], [4.216, 2.88, 5.545], [6.36, 8.575, 11.908], [7.532, 9.62, 11.558], [5.227, 6.174, 13.756], [3.716, 3.229, 10.136], [1.594, 2.156, 5.939], [10.28, 0.24, 6.292], [2.362, 7.375, 8.963], [4.788, 7.886, 9.872], [1.882, 0.038, 13.022], [8.092, 7.309, 8.48], [8.356, 1.641, 9.636], [3.802, 1.653, 12.375], [6.724, 3.122, 11.208], [3.715, 9.208, 7.738], [9.163, 2.539, 13.989], [8.478, 8.955, 10.432], [5.203, 6.975, 6.096], [7.513, 2.722, 13.953], [8.313, 3.641, 8.065], [8.475, 9.982, 12.837], [8.778, 10.066, 14.398], [0.012, 2.103, 8.09], [10.396, 7.165, 9.809], [4.516, 6.73, 7.536], [3.172, 1.799, 6.216], [5.078, 5.465, 5.47], [3.427, 1.845, 7.827], [1.534, 2.831, 11.452], [9.976, 3.661, 10.082], [3.462, 0.288, 5.66], [4.916, 3.97, 7.783], [3.95, 10.368, 14.648], [6.734, 0.447, 11.13], [9.313, 2.744, 8.958], [9.161, 5.982, 12.255], [0.502, 9.185, 8.398], [7.459, 9.703, 15.27], [4.32, 4.246, 20.77], [1.844, 2.49, 22.528], [4.653, 5.995, 22.582], [9.903, 2.488, 22.583], [1.844, 5.993, 22.529], [3.097, 2.295, 18.983], [9.271, 5.84, 16.515], [3.21, 9.492, 21.055], [7.093, 9.494, 22.527], [5.798, 7.741, 22.157], [0.546, 4.238, 22.158], [4.32, 0.743, 20.771], [1.792, 7.743, 20.569], [0.545, 7.739, 22.156], [4.042, 5.983, 14.892], [8.855, 0.524, 17.28], [0.549, 0.739, 22.158], [8.461, 9.491, 21.055], [7.277, 4.936, 16.276], [10.374, 7.262, 17.672], [9.573, 0.74, 20.77], [4.238, 2.352, 17.387], [7.043, 7.739, 20.57], [7.419, 2.484, 16.742], [1.844, 9.491, 22.528], [7.971, 7.536, 16.734], [7.094, 5.994, 22.529], [9.479, 7.383, 12.937], [3.028, 9.456, 18.859], [7.276, 4.156, 18.339], [0.059, 5.112, 12.074], [8.087, 6.053, 18.906], [1.687, 7.867, 18.452], [3.96, 6.14, 17.074], [3.209, 5.995, 21.055], [5.795, 0.742, 22.157], [4.652, 9.492, 22.582], [7.09, 2.491, 22.527], [3.964, 9.682, 16.518], [9.366, 9.102, 17.247], [9.903, 5.989, 22.58], [1.793, 4.242, 20.572], [6.346, 7.152, 14.303], [8.46, 2.489, 21.056], [8.46, 5.99, 21.055], [4.65, 2.495, 22.583], [7.819, 9.322, 18.731], [0.661, 2.121, 17.797], [0.485, 9.637, 18.269], [9.57, 4.238, 20.771], [8.345, 2.461, 18.996], [3.21, 2.494, 21.055], [7.042, 0.741, 20.571], [9.399, 4.281, 17.689], [5.795, 4.243, 22.158], [9.54, 2.441, 16.886], [7.04, 4.243, 20.572], [5.379, 0.417, 17.393], [1.793, 0.744, 20.57], [9.571, 7.741, 20.768], [6.757, 7.45, 18.529], [5.12, 2.773, 15.474], [2.893, 6.256, 18.76], [7.105, 0.948, 18.324], [3.427, 4.222, 16.704], [4.321, 7.744, 20.768], [9.903, 9.489, 22.582], [1.764, 0.766, 18.544], [2.811, 7.92, 16.716], [3.672, 3.851, 14.59], [5.778, 2.745, 18.572], [9.761, 3.482, 15.145], [6.744, 8.157, 15.583], [0.079, 6.234, 15.184], [5.706, 4.566, 13.752], [6.744, 3.458, 15.415], [6.981, 3.899, 12.673], [5.464, 8.136, 16.846], [2.891, 0.808, 16.878], [0.194, 7.607, 14.14], [5.589, 5.812, 18.222]]}, "structure_after_r2SCAN": {"cell_angstrom": [10.5, 10.5, 28.0], "elements": "Si Si O O O O Si Si O Si Si Si O O Si O O O O O Si Si Si O Si Si O O Si Si O Si O O O O O Si Si O O O O O O O O O O O Si O Si O O O Si O O O Si O O O O O O O O Si Si O O O O O O O O Hf Hf O Hf Hf O O Hf O O Hf Hf O O O Hf O O O O O O O Hf O O Hf Hf Hf Hf O O Hf Hf O O O Hf Hf O O O O O O Hf O O Hf Hf O O O O Hf O O Hf O O O Hf O Hf O O Al O O Al Al O O Al O", "tags": "0101000101110111110101010110000011101111000110111011010110100001100110101222221122222221122112121212111111122221122122211121221212122111112211111111111111", "positions_angstrom": [[0.085, 1.847, 6.488], [1.079, 8.188, 9.53], [5.733, 1.923, 9.151], [2.465, 2.174, 14.562], [9.48, 2.924, 5.857], [9.494, 8.159, 6.428], [8.336, 3.964, 6.484], [2.083, 9.05, 12.365], [6.788, 7.422, 6.198], [3.097, 2.971, 11.63], [6.876, 1.794, 10.276], [3.008, 0.9, 13.693], [6.843, 3.628, 5.909], [3.681, 8.906, 12.098], [4.864, 7.991, 11.508], [3.274, 4.197, 12.655], [8.103, 5.016, 13.075], [9.778, 9.028, 15.158], [8.656, 5.58, 6.38], [4.764, 6.544, 12.267], [0.212, 9.227, 6.779], [0.09, 3.552, 11.578], [4.4, 2.756, 8.756], [9.686, 2.598, 12.566], [8.275, 7.118, 6.86], [8.797, 7.424, 9.907], [1.389, 8.978, 10.9], [4.267, 8.167, 5.417], [3.259, 9.254, 6.167], [3.869, 7.798, 8.535], [1.657, 8.867, 6.056], [5.261, 3.991, 6.17], [9.262, 1.04, 14.743], [8.302, 6.236, 10.873], [1.574, 8.0, 13.454], [4.216, 2.88, 5.545], [6.301, 8.566, 11.939], [7.488, 9.585, 11.572], [5.154, 6.14, 13.777], [3.701, 3.209, 10.144], [1.594, 2.156, 5.939], [10.28, 0.24, 6.292], [2.362, 7.375, 8.963], [4.754, 7.889, 9.896], [1.828, 0.03, 13.006], [8.092, 7.309, 8.48], [8.354, 1.627, 9.617], [3.764, 1.659, 12.412], [6.732, 3.086, 11.219], [3.715, 9.208, 7.738], [9.084, 2.516, 14.033], [8.452, 8.908, 10.473], [5.203, 6.975, 6.096], [7.435, 2.703, 13.976], [8.313, 3.641, 8.065], [8.399, 9.956, 12.874], [8.656, 10.044, 14.438], [0.012, 2.103, 8.09], [10.388, 7.144, 9.798], [4.516, 6.73, 7.536], [3.172, 1.799, 6.216], [5.078, 5.465, 5.47], [3.427, 1.845, 7.827], [1.497, 2.801, 11.466], [9.939, 3.638, 10.121], [3.462, 0.288, 5.66], [4.916, 3.97, 7.783], [3.858, 10.358, 14.671], [6.726, 0.419, 11.108], [9.313, 2.744, 8.958], [9.114, 5.944, 12.264], [0.502, 9.185, 8.398], [7.328, 9.688, 15.296], [4.117, 4.199, 20.804], [1.641, 2.444, 22.562], [4.45, 5.948, 22.616], [9.7, 2.441, 22.617], [1.641, 5.946, 22.563], [2.941, 2.237, 19.014], [9.116, 5.811, 16.568], [3.007, 9.445, 21.089], [6.89, 9.447, 22.561], [5.595, 7.694, 22.191], [0.343, 4.191, 22.192], [4.117, 0.696, 20.805], [1.59, 7.696, 20.604], [0.342, 7.692, 22.19], [3.951, 5.958, 14.897], [8.696, 0.486, 17.332], [0.346, 0.692, 22.192], [8.258, 9.444, 21.089], [7.129, 4.902, 16.295], [10.209, 7.226, 17.73], [9.37, 0.693, 20.804], [4.052, 2.314, 17.394], [6.84, 7.692, 20.604], [7.282, 2.447, 16.765], [1.641, 9.444, 22.562], [7.817, 7.509, 16.769], [6.891, 5.947, 22.564], [9.409, 7.348, 12.949], [2.866, 9.412, 18.909], [7.101, 4.124, 18.359], [0.016, 5.075, 12.12], [7.909, 6.022, 18.936], [1.527, 7.826, 18.483], [3.791, 6.101, 17.097], [3.006, 5.948, 21.089], [5.592, 0.695, 22.192], [4.449, 9.445, 22.616], [6.888, 2.444, 22.561], [3.811, 9.65, 16.527], [9.214, 9.072, 17.295], [9.7, 5.942, 22.614], [1.59, 4.195, 20.606], [6.255, 7.124, 14.342], [8.256, 2.442, 21.09], [8.257, 5.943, 21.089], [4.447, 2.448, 22.617], [7.66, 9.277, 18.779], [0.5, 2.078, 17.862], [0.333, 9.597, 18.31], [9.367, 4.191, 20.805], [8.159, 2.42, 19.033], [3.007, 2.447, 21.089], [6.84, 0.694, 20.605], [9.217, 4.244, 17.742], [5.592, 4.196, 22.193], [9.39, 2.407, 16.942], [6.837, 4.196, 20.606], [5.21, 0.385, 17.413], [1.59, 0.697, 20.604], [9.368, 7.694, 20.802], [6.588, 7.418, 18.558], [4.998, 2.742, 15.498], [2.729, 6.21, 18.784], [6.933, 0.914, 18.343], [3.269, 4.191, 16.698], [4.118, 7.697, 20.802], [9.7, 9.442, 22.616], [1.606, 0.717, 18.577], [2.648, 7.888, 16.748], [3.582, 3.828, 14.585], [5.602, 2.715, 18.56], [9.644, 3.46, 15.208], [6.606, 8.147, 15.618], [-0.08, 6.236, 15.242], [5.635, 4.53, 13.777], [6.622, 3.418, 15.43], [6.912, 3.866, 12.689], [5.317, 8.123, 16.871], [2.713, 0.752, 16.895], [0.077, 7.597, 14.187], [5.419, 5.784, 18.232]]}, "run_times": ["melt and quench of 2 cells with the learned potential PET-MAD, 64 runs (154 atoms): 1,910 to 7,190 s each on 4 vCPUs (AMD EPYC, Intel Xeon).", "r²SCAN relaxation, 128 runs (154 atoms): 103 to 840 s each on 16 vCPUs (AMD EPYC, Intel Xeon).", "HSE06 single point, 4 runs (154 atoms): 361 to 595 s each on 16 vCPUs (AMD EPYC)."]}